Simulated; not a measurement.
{"formula": "AuSc3O6", "space_group": "P-1", "property": "elastic stiffness", "method": {"name": "r²SCAN, from the stresses under strains of about 1% with the atoms relaxed, at 0 K", "program": "dft", "known_error": "In our tests of r²SCAN on semiconductors and insulators without moments, the bulk modulus was typically 6% from the measured one (167 crystals), and the shear modulus 4%, mostly too high (57)."}, "notes": ["The constants are the independent ones, in Voigt's notation, with x along a and y in the plane of a and b.", "The first three moduli are a polycrystal's, as Hill's means of Reuss's and Voigt's bounds, and they give the sound speeds and the Debye temperature. The hydrostatic bulk modulus is a single crystal's, in the limit of zero pressure. The minimum conductivity is Cahill's estimate of what vibrations alone would carry in the same solid fully disordered, at high temperature, and isn't the crystal's.", "An elastically stable crystal can still have unstable vibrations.", "The values leave out spin–orbit coupling.", "The remaining notes are on the crystal's structure and ground state.", "In our tests on compounds of Rh, Ir, Pd, Pt or Au with oxygen or a halogen, the gap in r²SCAN was typically 30 to 50% narrower than HSE06's, which may itself be too wide."], "structure": {"cell": {"a": 3.272, "b": 5.285, "c": 6.785, "alpha": 88.46, "beta": 77.81, "gamma": 89}, "sites": [["Au", "1a", 0, 0, 0], ["Sc", "1b", 0, 0, 0.5], ["Sc", "2i", 0.386, 0.5292, 0.758], ["O", "2i", 0.1228, 0.1981, 0.2253], ["O", "2i", 0.1732, 0.6672, 0.1032], ["O", "2i", 0.4717, 0.2552, 0.5413]], "relaxed_in": "r²SCAN", "starting_structure": "a calculated one, made by putting other elements into a structure from the Materials Project or the Crystallography Open Database and relaxing it with the learned potential PET-OMat"}, "values": {"bulk_modulus_GPa": 181, "shear_modulus_GPa": 80.5, "young_modulus_GPa": 210, "poisson_ratio": 0.31, "elastically_stable": true, "elastic_constants_GPa": {"C11": 284, "C12": 110, "C13": 133, "C22": 410, "C23": 129, "C33": 244, "C44": 77.7, "C55": 99.4, "C66": 62.4, "C14": 9.3, "C15": 8.0, "C16": -1.6, "C24": -23.5, "C25": 18.8, "C26": -21.5, "C34": 1.4, "C35": 41.1, "C36": 4.8, "C45": 2.5, "C46": 5.8, "C56": -3.5}, "density_g_per_cm3": 6.2, "hydrostatic_bulk_modulus_GPa": 174, "bulk_modulus_bounds_GPa": [174, 187], "shear_modulus_bounds_GPa": [75.3, 85.7], "universal_anisotropy_index": 0.76, "bulk_over_shear_modulus": 2.24, "young_moduli_along_x_y_z_GPa": [203, 318, 152], "linear_compressibilities_along_x_y_z_per_TPa": [1.83, 1.18, 2.73], "longitudinal_sound_speed_km_per_s": 6.82, "transverse_sound_speed_km_per_s": 3.6, "mean_sound_speed_km_per_s": 4.03, "debye_temperature_K": 532, "minimum_lattice_thermal_conductivity_W_per_m_K": 1.5}, "ground_state": {"method": "r²SCAN", "program": "dft", "energy_above_hull_meV_per_atom": 20, "magnetic_order": "none"}, "run_times": {"this_property": ["r²SCAN relaxation in a fixed cell for the elastic constants, 12 runs (10 atoms, 162 k-points): from 10 s (4 steps) to 15 s (5 steps) on 16 vCPUs (AMD EPYC), summing to 2.5 min."]}}